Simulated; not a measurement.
{"formula": "Pd3Zn4", "space_group": "Immm", "property": "plasma frequency and Fermi velocity", "method": {"name": "r²SCAN", "program": "The DFT code and BoltzTraP2 26.3.1", "known_error": "In our tests on 28 metals, its plasma frequencies missed the measured ones by 13% in the median and were mostly too high, most of all in the magnets Fe and FeSn, at 1.7 and 2.6 times the measured."}, "notes": ["BoltzTraP2 interpolated the bands from 972 irreducible k-points. The sums over the Fermi surface are at 300 K, without spin–orbit coupling. The plasma frequency is Drude's, unscreened. All electrons are taken to have one mean free path λ, which isn't calculated. Correlations that make electrons heavier are left out."], "structure": {"cell": {"a": 2.901, "b": 3.314, "c": 20.261}, "sites": [["Pd", "2a", 0, 0, 0], ["Pd", "4i", 0, 0, 0.1444], ["Zn", "4i", 0, 0, 0.2851], ["Zn", "4i", 0, 0, 0.4281]], "relaxed_in": "r²SCAN", "starting_structure": "a calculated one from the Alexandria database"}, "values": {"plasma_frequency_eV": 6.62, "rms_fermi_velocity_1e5_m_per_s": 9.6, "resistivity_times_mean_free_path_1e-16_ohm_m2": 11.3, "lowest_plasma_frequency_eV": 5.62, "highest_plasma_frequency_eV": 7.86, "resistivity_times_mean_free_path_along_best_axis_1e-16_ohm_m2": 8.35, "resistivity_times_mean_free_path_along_worst_axis_1e-16_ohm_m2": 16.6}, "ground_state": {"method": "r²SCAN", "program": "dft", "energy_above_hull_meV_per_atom": 15, "magnetic_order": "none"}, "notes_on_the_results": {"notes": ["The plasma frequency is 7.86 eV along b, 6.18 along a and 5.62 along c, with a root mean square of 6.62. On their own k-mesh, these sums have 0.25 states per eV and atom at the Fermi level.", "The resistivity times λ is 8.35 × 10⁻¹⁶ Ω m² along b, 11.7 along a and 16.6 along c, with a harmonic mean of 11.3."]}, "run_times": {"this_property": ["r²SCAN single point with band energies (7 atoms, 480 k-points, bands at 157 k-points): 21 s on 4 vCPUs (AMD EPYC).", "r²SCAN single point with band energies, 4 runs (7 atoms, 480 k-points): from 11 s (bands at 320 k-points) to 15 s (bands at 972 k-points) on 16 vCPUs (AMD EPYC), summing to 51 s.", "BoltzTraP2, band interpolation and Boltzmann transport, 3 runs (7 atoms, 6 bands): from 13 s (157 irreducible k-points) to 14 s (972 irreducible k-points) on 4 vCPUs (Intel Xeon), summing to 40 s.", "Together these used 18 vCPU-minutes."]}}